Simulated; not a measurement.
{"formula": "Yb2ScSbO6", "space_group": "P2_1/c", "property": "Mössbauer parameters", "of": {"nucleus": "121Sb"}, "method": {"name": "r²SCAN", "program": "dft", "known_error": "In our tests its isomer shifts missed 16 measured ones by 0.5 mm/s on average, and its quadrupole couplings missed 83 measured ones of various elements, three of them Sb's, by 10% in the median."}, "notes": ["The parameters are for atoms at rest. Velocities are for the γ ray of 37.13 keV. The coupling is eQVzz, for the ground level's tabulated quadrupole moment Q of −543 mb (Stone, IAEA, INDC(NDS)-0833, 2021).", "The isomer shift is against InSb, from the density at the nucleus by a straight line that is fitted to the measured shifts of 16 sites. In our tests that line put InSb itself at +0.47 mm/s, and not at zero. How well it ranks similar crystals hasn't been tested.", "Spin–orbit coupling is left out, which can move the gradients at and beside Yb and Sb. In our tests it moved some heavy elements' by next to nothing, and Bi's in Bi₂Se₃ by over half.", "The remaining notes are on the crystal's structure and ground state.", "r²SCAN binds trivalent Yb too weakly, by about 0.6 eV for each Yb atom beyond its usual error, and divalent YbCl₂ by 0.4, in our tests against measurement."], "caution": "The crystal's structure or ground state is in some doubt; see the notes after the results.", "structure": {"cell": {"a": 5.499, "b": 5.703, "c": 9.616, "beta": 124.7}, "sites": [["Yb", "4e", 0.2331, 0.0561, 0.75], ["Sc", "2a", 0, 0, 0], ["Sb", "2d", 0.5, 0, 0.5], ["O", "4e", 0.1494, 0.1958, 0.4443], ["O", "4e", 0.2493, 0.708, 0.4411], ["O", "4e", 0.3656, 0.039, 0.2566]], "relaxed_in": "r²SCAN", "starting_structure": "a guess, made by putting other elements into another crystal's structure, and relaxing or resizing it with learned potentials"}, "values": {"sites": {"Sb": {"isomer_shift_mm_per_s": 5.07, "quadrupole_coupling_mm_per_s": 0.79, "Vzz_1e21_V_per_m2": -1.8, "asymmetry": 0.73, "Vzz_axis": "at 39° to its shortest bond (to O)"}}}, "ground_state": {"method": "r²SCAN", "program": "dft", "energy_above_hull_meV_per_atom": 168, "magnetic_order": "none"}, "notes_on_the_results": {"notes": ["By Löwdin's projections, Sb's valence shell holds 1.04 s and 1.75 p electrons, of which the p orbital along the axis of Vzz holds 0.59 electrons, and the two across it 0.58 each on average. These counts move charge from anions to cations, so they compare only between sites with like neighbours, and to about 0.03 electron. In our tests an imbalance of under 0.2 electron followed the gradient poorly. In a few test crystals an s electron was worth about −19 mm/s of shift, and a p electron +1.", "The remaining notes are on the crystal's structure and ground state.", "r²SCAN puts ytterbium's filled 4f states too high, which often closes a gap. In that functional the crystal's electrons nearly fill whole bands, so the real one may well be a semiconductor.", "Spin–orbit coupling takes the ground state's density of states at the Fermi level from 0.44 to 0.94 per eV per atom. So large a change may come from a sharp peak, and is then unreliable."]}, "run_times": {"this_property": ["r²SCAN single point with electric field gradients, 2 runs (20 atoms): 54 s (350 k-points) and 2.4 min (768 k-points) on 16 vCPUs (Intel Xeon).", "r²SCAN single point (20 atoms, 350 k-points): 85 s on 16 vCPUs (Intel Xeon).", "Together these used 75 vCPU-minutes."]}}